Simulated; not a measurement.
{"formula": "AgOCN", "space_group": "P2_1/m", "property": "infrared spectrum", "method": {"name": "r²SCAN+rVV10, from the harmonic vibrations at Γ and the Born charges, with the response to a field in r²SCAN", "program": "dft", "known_error": "In our tests of r²SCAN on 200 measured infrared and Raman lines of 41 crystals, half of the frequencies were within 1.6% and nine in ten within 7%, soft ones worst, but no intensity was compared with a measurement."}, "notes": ["By symmetry, the optical modes are 6Ag + 3Bg, seen in Raman spectra alone; and 5Au + 7Bu, seen in infrared spectra alone.", "The lines are at their harmonic, transverse frequencies. Stability away from Γ wasn't calculated. Only some are described one by one, mostly the strongest. Intensities are areas, averaged over directions and for a mole of the formula as it's written. A relative one has the largest as 100. Brackets give the direction of the field that is absorbed. Only the main shares of the kinetic energy are given. A line with no motion named may still stretch bonds.", "The remaining notes are on the crystal's structure and ground state.", "r²SCAN+rVV10 puts Cu's and Ag's filled d levels too high, so such a compound's gap is typically 0.6 to 1.1 eV too narrow, and can close."], "caution": "The crystal's structure or ground state is in some doubt; see the notes after the results.", "structure": {"cell": {"a": 3.275, "b": 6.113, "c": 5.605, "beta": 86.42}, "sites": [["Ag", "2a", 0, 0, 0], ["C", "2e", 0.3187, 0.25, 0.4239], ["O", "2e", 0.4404, 0.25, 0.6192], ["N", "2e", 0.2046, 0.25, 0.2248]], "relaxed_in": "r²SCAN+rVV10", "starting_structure": "a measured one from the Crystallography Open Database"}, "values": {"infrared_active_lines": 12, "strongest_line_cm-1": 2237, "its_intensity_km_per_mol": 2360, "total_intensity_km_per_mol": 2599, "highest_polar_longitudinal_frequency_cm-1": 2347, "lines": [{"frequency_cm-1": 29, "symmetry": "Au (∥ b)", "relative_intensity": 0, "raman_active": false, "kinetic_energy": "Ag 100%"}, {"frequency_cm-1": 2237, "symmetry": "Bu (⊥ b)", "relative_intensity": 100, "raman_active": false, "kinetic_energy": "C 71%, N 18%", "motion": "stretches C–O"}], "all_absorbing_lines_cm-1": [29, 51, 73, 97, 110, 158, 307, 393, 574, 638, 1335, 2237], "their_relative_intensities": [0, 0, 1, 1, 0, 1, 2, 0, 2, 1, 2, 100]}, "ground_state": {"method": "r²SCAN+rVV10", "program": "dft", "energy_above_hull_meV_per_atom": 241, "magnetic_order": "none"}, "notes_on_the_results": {"notes": ["The Born charges, as means over directions and each element's atoms, are 1.09 for Ag, 1.56 for C, −1.35 for O and −1.29 for N.", "The remaining notes are on the crystal's structure and ground state.", "Its volume ends 6% smaller than in the measured structure from which it began. The calculation leaves out thermal and zero-point expansion.", "Learned potentials relaxed some other structures of this formula and put them higher, and DFT didn't calculate them, so one may still be lower."]}, "run_times": {"this_property": ["r²SCAN+rVV10 finite-difference Γ-point phonons with their ground state (8 atoms, 84 k-points): 70 s on 16 vCPUs (AMD EPYC).", "r²SCAN DFPT permittivity and Born charges with their ground state (8 atoms, 84 k-points): 19 s on 16 vCPUs (AMD EPYC).", "Together these used 24 vCPU-minutes."]}}